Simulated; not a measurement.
{"fragment": "PF3", "formula": "PF3", "covered_by": "N*, 8 in the cell, or 4.6 a nm²", "face": "Mo(110)", "about": "Part of a network of reactions for the thermal atomic layer deposition of Mo on itself. The slab was cut from the crystal at rev-vdW-DF2's lattice (a = 3.149 Å), and is 6.7 Å thick, with its lowest 50% of atoms held. In rev-vdW-DF2's tests of this slab with Cl, CO and an adatom, a finer k-mesh than the energies' moved an energy of adsorption by up to 0.03 eV (1.5%), a wider cell (where the site was the same) by 0.02 eV (0.8%), and more held layers by 0.02 eV (0.9%), where the percentages are of those energies' mean size. ", "method": "Plane-wave PAW DFT in our DFT code. rev-vdW-DF2 made the structures and vibrations, from starts that learned potentials proposed, and r²SCAN+rVV10, optB88-vdW and RPBE are single points on those structures. optB88-vdW is close kin to rev-vdW-DF2, so their agreement shows little. RPBE has no dispersion, so it binds large fragments too weakly, to the slab and to each other. A star marks what is adsorbed. Energies are electronic, with no zero-point energy unless they say so. PET-MAD ran with D3 dispersion. The slab is Mo100, with its lowest 50 atoms held, in a cell of 1.75 nm² by 22.5 Å, with a dipole correction. Its k-mesh is 2×2 shifted for structures and 3×3 for energies, which are extrapolated from a Gaussian smearing of 0.2 eV. Each energy had a search for lower electronic states. rev-vdW-DF2's also tested for a magnet, and the other methods have spin only where it found one. In a bond or a structure the slab's atoms are marked (s) and the layer's (l), and z is from the slab's highest atom under the layer alone. Atoms count as bonded within 1.22 times the sum of their covalent radii plus 0.1 Å, and hollows of different stacking aren't told apart. Wavenumbers are with the slab held still, so by the reduced mass the stretch of a bond to one of its atoms is too low, by up to about half where that atom is much the lighter. The layer is held still too, so the stretch of a heavy atom's bond to one of its light atoms can be several times too low. The layer's copies are spectators, and whatever the equation names is added to them. Every structure has that same count, which stay whole on the slab but are arranged anew, and its energy is taken against the layer alone, as its own search arranged it, which needn't be the lowest way. What is added can squeeze the spectators into the rest of a small cell, which can cost more than on a wide face at this coverage. Only a metal atom that is added, bare or in a complex, may bond to spectators, and not if one of its ligands is their like. Any other bond to one counts as another species, and so as another step. Whether such a layer would form, or last at a process's temperature, isn't tested here.", "the_layer_alone_in_rev-vdW-DF2": {"copies_by_their_bonds": {"N to 3 Mo": 5, "N to 4 Mo": 3}}, "known_errors": ["Against 9 binding energies of H, O and small molecules on Ru, Rh and Ir, derived from measurements, the mean absolute error was 0.33 eV (29% of the mean size) in rev-vdW-DF2, 0.49 (43%) in r²SCAN+rVV10, 0.33 (29%) in optB88-vdW and 0.29 (25%) in RPBE. In rev-vdW-DF2, all of them were too strong. RPBE's error is mostly that of NH₃ and two alkanes, which it binds too weakly or not at all. In rev-vdW-DF2, 7 differences between them of over 0.2 eV (0.61 on average) were 25% off, and 100% had the right sign. So rev-vdW-DF2 missed our pass mark (0.2 eV and 25%, with differences under 50% off and 85% right in sign). Trends between faces are barely tested. No measured case had a halogen, a precursor or a large ligand, or was on Mo or a compound.", "That check is of clean faces. Among spectators only two values were checked, water's binding among O on Ru and CO's barrier to burning among O on Rh (with 0.44 of a layer, against the measured 0.5), and the mean absolute error was 0.18 eV (20% of the mean size) in rev-vdW-DF2, 0.33 (37%) in r²SCAN+rVV10, 0.18 (21%) in optB88-vdW and 0.27 (30%) in RPBE. These are too few for a pass.", "A lower arrangement may exist. A fragment that is no step's reactant has seldom had such a start.", "Of 161 random states and tops on covered faces, a search twice as long from another seed found one lower by over 0.1 eV for 29 (18%), by 1.12 eV at most, and only a higher one for 25. It found one for 1 of the 2 that had none.", "In 14 random cases with no spin in the narrower cells, VASP's r²SCAN+rVV10 gave the saddles' heights over their two ends within 0.008 eV of this program's on average (1.0% of their mean size), and 0.04 eV at worst."], "search": "The learned potential PET-MAD relaxed 73 starts, and then 32 changes to the lowest. Some were set aside, as it broke up (14 starts). Another learned potential relaxed the lowest again. DFT relaxed 4 of the proposed structures.", "reaction": "PF3(g) → PF3*", "its_energy_eV": {"covered": {"rev-vdW-DF2": -1.59, "r²SCAN+rVV10": -1.93, "optB88-vdW": -1.59, "RPBE": -1.04, "range": "0.89 eV, 58% of their mean size (0.34 eV without RPBE)", "signs": "agree"}, "clean": {"rev-vdW-DF2": -1.54, "r²SCAN+rVV10": -1.88, "optB88-vdW": -1.53, "RPBE": -0.92}}, "rise_from_the_clean_face_eV": {"rev-vdW-DF2": -0.05, "r²SCAN+rVV10": -0.05, "optB88-vdW": -0.06, "RPBE": -0.12, "range": "0.07 eV, of values near zero (0.01 eV without RPBE)", "signs": "agree"}, "in_rev-vdW-DF2": {"bonded": "P to 1 Mo", "bonded_on_the_clean_face": "F to 1 Mo; P to 2 Mo", "bonds_to_the_slab_Å": {"P2–Mo(s)": [2.36]}, "own_bonds_Å": {"F1–P2": 1.59, "P2–F3": 1.59, "P2–F4": 1.59}, "bader_charge_e": -0.29, "bader_charges_e": {"F1": -0.8, "P2": 2.12, "F3": -0.81, "F4": -0.8}, "work_function_eV": {"the_layer_alone": 5.08, "with_it": 5.26}, "wavenumbers_cm-1": "16 26 27 173 175 183 338 343 474 774 780 787", "to_the_nearest_spectators_Å": ["F1–N(l) 3.87", "F4–N(l) 4.03", "P2–N(l) 4.38"], "structure_Å": "F1 0.00 0.00 3.03; P2 0.37 1.31 2.20; F3 -0.65 2.28 2.95; F4 1.65 1.71 3.04; Mo(s) 0.49 1.22 -0.16; N(l) -1.43 -2.94 0.95; N(l) 3.77 4.43 0.95; N(l) -3.70 0.36 0.90"}, "notes": ["Some of the clean face's values are from a cell of another width."], "run_times": ["a search for a fragment's layers with the learned potential PET-MAD (137 atoms): 4,764 s on 16 vCPUs (AMD EPYC).", "anneals by molecular dynamics, and relaxations with a learned potential, and not DFT (108 atoms): 106 s on one shared H100.", "relaxations with a learned potential, and not DFT, 2 runs (108 to 112 atoms): 1 to 2 s each on one shared H100.", "rev-vdW-DF2 relaxation of a slab in our DFT code, 9 runs (108 to 112 atoms): 110 to 1,259 s each on 16 vCPUs (AMD EPYC, Intel Xeon).", "rev-vdW-DF2 single point on a slab in our DFT code, with a search for lower electronic states, 3 runs (108 to 112 atoms): 60 to 1,364 s each on 16 vCPUs (AMD EPYC, Intel Xeon).", "a search for a fragment's poses with the learned potential PET-MAD (104 atoms): 815 s on 16 vCPUs (AMD EPYC).", "a search for a fragment's poses among spectators with the learned potential PET-MAD (112 atoms): 486 s on 16 vCPUs (AMD EPYC).", "r²SCAN+rVV10 single point on a slab in our DFT code, with a search for lower electronic states, 2 runs (108 to 112 atoms): 841 to 884 s each on 16 vCPUs (Intel Xeon).", "optB88-vdW single point on a slab in our DFT code, with a search for lower electronic states, 2 runs (108 to 112 atoms): 96 to 343 s each on 16 vCPUs (Intel Xeon).", "RPBE single point on a slab in our DFT code, with a search for lower electronic states, 2 runs (108 to 112 atoms): 72 to 88 s each on 16 vCPUs (AMD EPYC).", "rev-vdW-DF2 force constants of an adsorbate by finite differences in our DFT code (112 atoms): 977 s on 16 vCPUs (AMD EPYC)."]}